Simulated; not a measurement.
{"formula": "La2ZnSnO6", "space_group": "R-3", "property": "effective masses", "method": {"name": "r²SCAN without spin–orbit coupling or phonons, as the bare bands' conductivity masses, averaged over each edge's carriers at 300 K", "program": "The DFT code and BoltzTraP2 26.3.1", "known_error": "In our tests against HSE06 with spin–orbit coupling, r²SCAN's mean masses were 8% off for the electrons of 12 semiconductors and 13% off for the holes of nine, which were mostly too light."}, "notes": ["A carrier's mass is the harmonic mean over directions.", "The distance to the next band is the least at one k-point, among the states within 0.1 eV of the edge.", "The remaining notes are on the crystal's structure and ground state.", "The gap in r²SCAN is typically 20 to 30% too narrow, by our tests."], "structure": {"cell": {"a": 5.743, "c": 13.698}, "sites": [["La", "6c", 0, 0, 0.2499], ["Zn", "3a", 0, 0, 0], ["Sn", "3b", 0, 0, 0.5], ["O", "18f", 0.0057, 0.4165, 0.2503]], "relaxed_in": "r²SCAN", "starting_structure": "a calculated one from the Alexandria database"}, "values": {"electron_mass_mₑ": 0.56, "electron_masses_by_direction_mₑ": {"in the ab plane": 0.65, "along c": 0.43}, "electron_density_of_states_mass_mₑ": 0.56, "effective_density_of_conduction_states_at_300_K_per_cm3": 1.1e+19, "conduction_bottom_at": "Γ", "distance_to_the_next_conduction_band_eV": 0.66, "hole_mass_mₑ": 1.3, "hole_masses_by_direction_mₑ": {"in the ab plane": 1.5, "along c": 1.1}, "hole_density_of_states_mass_mₑ": 7.3, "effective_density_of_valence_states_at_300_K_per_cm3": 4.9e+20, "valence_top_at": "Γ", "distance_to_the_next_valence_band_eV": 0.0}, "ground_state": {"method": "r²SCAN", "program": "dft", "energy_above_hull_meV_per_atom": 38, "magnetic_order": "none"}, "notes_on_the_results": {"notes": ["Two bands meet at the valence top."]}, "run_times": {"this_property": ["r²SCAN single point with band energies, 2 runs (10 atoms, 4×4×4 k-mesh): 7 s (bands at 1 k-point) and 12 s (bands at 74 k-points) on 4 vCPUs (AMD EPYC).", "r²SCAN single point with band energies, 4 runs (10 atoms, 4×4×4 k-mesh): from 9 s (bands at 284 k-points) to 11 s (bands at 320 k-points) on 16 vCPUs (AMD EPYC), summing to 39 s.", "BoltzTraP2, band interpolation and Boltzmann transport (10 atoms, 3 bands, 599 irreducible k-points): 9 s on 4 vCPUs (AMD EPYC).", "Together these used 12 vCPU-minutes."]}}